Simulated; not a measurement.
{"formula": "La2Fe3", "space_group": "P-3m1", "property": "orbital make-up of the electronic states", "method": {"name": "r²SCAN+rVV10, with Löwdin's projections of the states", "program": "our DFT code", "known_error": "In our tests on 61 crystals, our DFT code and VASP agreed within 0.05 eV on a centre and 1 point on a share nine times in ten, but another choice of orbitals often changes a share by 10 to 60% of itself, and typically moves a centre by 0.1 eV, or by 0.3 for an early metal's d and 0.7 for a metal's p."}, "notes": ["Our DFT code projects the states on free atoms' orbitals, made orthogonal by Löwdin's method, and our own script averages over energy, so counts and shares are approximate.", "A shell's centre is the mean energy of the middle 80% of its filled states, over all its element's atoms, and its marks are the means around their 10% and 90% points. Its count includes its share of the bonds, so a formally empty shell has one too.", "Energies are from the Fermi level, and states are counted down to −12 eV, or −17 for La 5d. A shell may have gaps between its marks, so its centre is a mean and needn't be a level. Weight in a distant band can pull a mark far out, and the centre too.", "Densities of states are of both spins, and are converged to about 5%, except beside narrow peaks and in dips. Those at the Fermi level are averaged over about 0.1 eV, so beside a steep edge they take in its tail.", "The rest of the states lies in shells that aren't named, such as most elements' outer s, or in no orbital, as between the atoms. Most metals' empty p shells aren't projected on, so their neighbours' counts and shares take in part of that weight.", "The d shell of La is wide enough to take in part of the neighbours' states, so its weight in the filled states and at the Fermi level can be too high.", "The f shell of La is empty in the free atom, so its count is mixed in from other states, and its weight in the filled states and at the Fermi level depends much on the projection.", "The remaining notes are on the crystal's structure and ground state.", "r²SCAN puts the magnetic metals Cr, Fe and Co too low in energy beside many of their compounds, so one that has been made can seem unstable, most of all where that element is among its competing phases.", "r²SCAN+rVV10 can give a metal moments that are too large, or that the real one lacks, and can choose the wrong order."], "caution": "The crystal's structure or ground state is in some doubt; see the notes after the results.", "values": {"filled_shells": {"La 5d": {"electrons_per_atom": 2.4, "centre_eV": -1.53, "lower_mark_eV": -3.8, "upper_mark_eV": -0.3}, "La 4f": {"electrons_per_atom": 0.1, "centre_eV": -1.33, "lower_mark_eV": -3.4, "upper_mark_eV": -0.2}, "Fe 3d": {"electrons_per_atom": 6.7, "centre_eV": -2.43, "lower_mark_eV": -4.2, "upper_mark_eV": -0.8}}, "states_at_the_fermi_level_per_eV_per_atom": 0.93, "mean_states_per_eV_per_atom_in_ranges_from_the_fermi_level": {"−1.5 to 0 eV": 1.16, "−0.3 to 0 eV": 0.96, "0 to 0.3 eV": 0.78, "0 to 1.5 eV": 1.19}, "shares_at_the_fermi_level_percent": {"Fe 3d": 48, "La 5d": 32, "La 4f": 3, "the rest": 17}, "states_at_the_fermi_level_per_eV_per_atom_of_its_element": {"La 5d": 0.74, "La 4f": 0.081, "Fe 3d": 0.74}}, "structure": {"cell": {"a": 4.118, "c": 7.768}, "sites": [["La", "2d", "1/3", "2/3", 0.3106], ["Fe", "1a", 0, 0, 0], ["Fe", "2d", "1/3", "2/3", 0.9362]], "relaxed_in": "r²SCAN+rVV10", "starting_structure": "a calculated one from the Alexandria database"}, "ground_state": {"method": "r²SCAN+rVV10", "program": "our DFT code", "energy_above_hull_meV_per_atom": 162, "magnetic_order": "antiferromagnetic"}, "notes_on_the_results": {"notes": ["Within 1.5 eV of the Fermi level the density of states, per eV and atom and averaged over about 0.1 eV, is highest (1.86) at −0.85 eV. It stays above half of that from −1.23 to −0.48 eV. Within 1.5 eV of the Fermi level it is lowest (0.70) at +0.15 eV.", "The remaining notes are on the crystal's structure and ground state.", "The crystal's strongest bonds, judged by their lengths, formed layers before its relaxation, and now form a three-dimensional network."]}, "run_times": {"this_property": ["Our DFT code, r²SCAN+rVV10 single point with density of states (10 atoms, 300 k-points, 1,620-point k-mesh for the density of states, spin-polarised): 39 s on 16 vCPUs (AMD EPYC)."]}}